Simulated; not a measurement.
{"film": "Rh", "face": "Rh(111)", "precursor": "[RhCl(CO)2]2", "co_reactants": ["AlH3(N(CH3)3)"], "about": "A calculated cycle of thermal atomic layer deposition (ALD), in growth on one face of the film itself, so it says nothing of nucleation on another material. Its values are calculated, and use a measurement only where they say so. The precursor and the process may never have been tried, and volatility wasn't calculated. * marks an adsorbed species, (g) a gas and (s) a solid. Formulas show which atoms are joined, and no multiple bonds.", "caveat": "In rev-vdW-DF2's tests of this slab with Cl, CO and an adatom, a finer k-mesh than the energies' moved an energy of adsorption by up to 0.01 eV (0.6%), a wider cell (where the site was the same) by 0.04 eV (2.1%), and more held layers by 0.06 eV (3.0%), where the percentages are of those energies' mean size. The clean slab has no moment in rev-vdW-DF2, but r²SCAN+rVV10 has a magnetic state that is 3 meV an atom lower, which isn't used.", "series": ["Thermal ALD on Rh(111) with AlH3(N(CH3)3), in which the metal's precursor changes", "Thermal ALD on Rh(111) from [RhCl(CO)2]2, in which the co-reactant changes", "Thermal ALD from [RhCl(CO)2]2 and AlH3(N(CH3)3), in which the film or its face changes"], "conditions": "[RhCl(CO)2]2 at 10 Pa for 2 s, then AlH3(N(CH3)3) at 100 Pa for 10 s, each followed by 5 s in vacuum. Single RhCl(CO)2 units are in equilibrium with larger molecules, which are taken to land as such units with no barrier.", "method": {"slab": "The slab was cut from the crystal at rev-vdW-DF2's lattice (a = 3.811 Å), and is 6.6 Å thick, with its lowest 50% of atoms held.", "dft": "Plane-wave PAW DFT in our DFT code. Each adsorbed fragment and each step was calculated alone on a slab about 11 to 14 Å wide. Learned potentials proposed poses and paths, and rev-vdW-DF2 gave the structures and the adsorbates' harmonic vibrations. r²SCAN+rVV10, optB88-vdW and RPBE are single points on those. optB88-vdW is close kin to rev-vdW-DF2, so their agreement shows little. RPBE has no dispersion, and can leave a molecule unbound on those structures, which acts as a false barrier to its landing, so its kinetics means little for bulky precursors.", "network": "The steps were listed by rule: the loss of each ligand, the scissions of small fragments, chosen transfers of H and of ligands, and the ways to volatile products. A step outside that list may be faster. A metal complex or silane that any of our cycles doses is taken only in the pose in which it lands, even where a step makes it on the face. Some have a form that is lower by 0.2 to about 2 eV, so such a step can be far too slow. A larger ligand breaks down only by the one or two routes that a rough search with the learned potential PET-MAD found easiest, and takes H in one order. That choice matters: for one Ru precursor, adding other cycles' carbon fragments cut the growth 7 to 600 times, and the precursor's own deposition thousands of times. The co-reactant by itself runs on all this cycle's steps, which depend on the precursor's ligands, so its own deposit, and whether growth counts as self-limited, can differ greatly between cycles on one face.", "rates": "Harmonic transition-state theory, on the adsorbates' own modes less a saddle's lowest, with those under 50 cm⁻¹ raised to that, and ideal gases with their full entropy. There's no tunnelling, and equivalent paths count once. Diffusion and a molecule's landing in its adsorbed state are assumed to have no barrier. An atom joins or leaves a solid, with no barrier, as a bare adatom. On a flat face a lone one usually lies well above the solid, so the last ligand may leave more easily at a real step or island. A metal atom can also do so with one of the face's O, as at a kink, and in a further run with one halogen. Either can give etching, which may or may not be real. Where DFT's layers of a compound film's own elements, or of Al or Zn, gather into islands, atoms also pass straight between those and the solids, which can speed etching as well as growth, though a step's values are a lone adatom's. Other atoms first have to leave theirs.", "simulation": "Our own mean-field rate equations, with 15 sites a nm² and nothing fitted to measurements, ran from the clean face for up to 100 cycles. Residues can go on building up for thousands, so even a growth that isn't marked as still changing may later fall, or stop. By-products never return, one with a metal, Si or B but no C or H leaves no faster than its vapour pressure in that functional allows (where it isn't also a reactant, and the calculated solids and 100 Pa of O2 can make it up; RPBE's is often many powers of ten above the others', and can give false etching), and the face keeps its structure. In a cycle, residues stay on top and block the face, and a solid that their chemical potentials favour is only noted. The precursor was also run by itself, on the steps that all its cycles on this face share, and once more with its metal's carbides, nitrides, oxides and phosphides free to grow and one atomic layer of the film within reach. Any carbon of its own can also become graphite, with no barrier, in a third such run, and in no other. In those three its own O, and its N except on a nitride, are crowded as its other fragments are. No other solid has a surface of its own, so the model can miss the growth of an oxide that ends a real window. The cycles ended sooner only where they repeated exactly, or were very slow to integrate. Any others are marked as still changing if their deposit varied by over 5% plus 0.005 atoms a nm² in the last 30, unless they swing. A swing's mean can depend on the time steps. Bare foreign adatoms that are under 1e-20 a site name no solid, unless the face also holds islands of them, or bare carbon chains. A gas whose solids weren't calculated is assumed to have another halide's vapour pressure: RhCl3 takes RhI3's. In rev-vdW-DF2 at 300 °C, 37 pairs of one metal's like chlorides, bromides and iodides, of which at least one was under 100 Pa, differed by a mean 0.8 powers of ten (6% of the free energy of vaporisation), and Mo's and Rh's fluorides by up to 4.", "crowding": "A fragment's binding weakens as in DFT's layers of it, or of one with the same two or more atoms other than H, and steeply beyond the densest, which a small cell can make too sharp for a large ligand. Any other, and NH3, is raised by the layer's spreading pressure times its van der Waals footprint, and if it's volatile by at most its binding. Any attraction in DFT's layers is left out, unless single atoms gather into islands. A gas with a calculated vapour pressure counts as volatile above 1e-4 Pa, a sharp switch that can itself start or stop the growth. Only this cycle's own layers lend their curves, so another cycle on this face may crowd the same fragment differently. A molecule that may lie on top of the layer takes almost no room, so one that evaporates slowly can pile up past a layer. A metal complex's saddle is raised as its reactants are, and any other by the mean of its two sides. There are no hydrogen bonds between unlike species, so NH3 and H2O are hindered too much. In 5678 of our rev-vdW-DF2 calculations of a fragment or a saddle in a layer of another, made after this rule was chosen, the mean rise was 0.52 eV, and 0.80 eV by this rule, whose mean error was 0.50 eV (77% of the rises' mean size). 40% of those layers were of O, CO, Cl or F, and 75% on pure metals. A full layer can jam, since a step's products need their whole size in it, which can give a false lack of growth. Growth can be very sensitive to those sizes: making one residue 7% smaller cut one cycle's a hundredfold, and giving fragments that differ only in H their own sizes, in place of one, moved some onsets by over 200 K, in several functionals alike. The model also assumes that H crowds only H, that bare metal atoms crowd only each other, that a co-reactant's own O, N, halogen, Si, B, Al or Zn species crowd only each other (but for O beside a halide or oxide precursor), and that all the rest crowd each other. In DFT's layers those groups do crowd each other. The assumption stands in for a real layer's defects and for reactions on top of it, so the groups' amounts can add up to more than a real face holds. One further run has a single group. Where a layer was calculated in two cells, and its lone fragment binds more strongly in the wider one than in the narrower, that gain is left out, as is any smaller repulsion. Once off its Al, the alane's amine is crowded with the precursor's residues, on its own layer's curve, but is raised by at most its binding."}, "checks_against_measurements": ["This model missed our pass mark against published processes (70% of each outcome right, and temperatures within 50 K, better than guessing their median and 75% in order). So did an earlier version, whose cases guided its changes. It ran at its own doses, on flat faces, and is fitted to no case, but wasn't built blind to any. Growth counted, self-limited or not, at any temperature that the paper tried, unless one foreign solid stayed favoured. The figures are rev-vdW-DF2's. Its new cases are too few for a pass. Of 6 processes that grew the metal, it grew it in 3, but all of those are just old cases with one more dose. In 6 that grew an oxide or a nitride, it grew no metal, but nothing else either. For 7 precursors, its temperatures of decomposition were a mean 219 K from the published ones (42% of the absolute temperature; +162 K with its sign), or 120 K (23%; +40 K) if their carbon can become graphite, against 85 K for guessing their median. Many of the published ones are only upper bounds, and one is disputed. On the old cases, which are no test of the changes, it grew the metal in 19 of the 24 that did (RPBE in 4, and rev-vdW-DF2 in 2 if every adsorbate crowds every other), and wrongly in 3 of the 11 that didn't. It was off by 78 K (16%; +58 K) in 18 lowest reported temperatures of growth, against 47 K for guessing, and by 267 K (50%; +255 K) in 8 of decomposition, or 126 K (24%; +37 K) with graphite, against 86 K. Temperatures outside 50 to 650 °C count as those ends, and without graphite 9 of the 15 precursors didn't decompose below 650 °C. Most of the processes that grew the metal burn the ligands of Ru, Rh or Ir, and none confirms the model's growth from a chloride, or of a silicide or an aluminide.", "Against the tabulated enthalpies of 26 whole reactions of 12 precursors (halides, carbonyls and RuO₄), for each molecule of precursor, the mean absolute error was 1.57 eV (47% of the mean size) in rev-vdW-DF2, 1.59 (47%) in r²SCAN+rVV10, 1.94 (57%) in optB88-vdW and 1.76 (52%) in RPBE. Every one was too far uphill in every method, so the methods' spread doesn't show this error. VASP repeated three of them in all but RPBE, and was a further 0.05 to 0.36 eV uphill (2% to 13% of the error). In rev-vdW-DF2, 93 differences between them of over 0.3 eV (5.1 on average) were 15% off, and 95% had the right sign. So rev-vdW-DF2 missed our pass mark (0.5 eV and 15%). For 3 that burn two precursors' ligands, the mean absolute error was 5.53 eV (8.9% of the mean size) in rev-vdW-DF2, 4.46 (7.1%) in r²SCAN+rVV10, 5.67 (9.1%) in optB88-vdW and 4.88 (7.8%) in RPBE. So rev-vdW-DF2 missed our pass mark (the same).", "Against 15 barriers of small molecules on Ru, Rh, Ir and NiAl, derived from measurements (three are those of functionals that match molecular beams, one of them RPBE), the mean absolute error was 0.41 eV (46% of the mean size) in rev-vdW-DF2, 0.50 (55%) in r²SCAN+rVV10, 0.35 (39%) in optB88-vdW and 0.16 (18%) in RPBE. On average rev-vdW-DF2 put the 7 from the gas 0.56 eV (77%) too low, the 5 splittings on the surface 0.29 eV (31%) too low and the 3 recombinations 0.28 eV (22%) too high. In rev-vdW-DF2, 29 differences between them of over 0.2 eV (0.87 on average) were 58% off, and 86% had the right sign. So rev-vdW-DF2 missed our pass mark (0.2 eV and 25%, with differences under 50% off and 85% right in sign). RPBE met it. Trends between faces are barely tested. No measured case had a halogen, a precursor or a large ligand, or was on Mo or a silicide.", "Against 9 binding energies of H, O and small molecules on Ru, Rh and Ir, derived from measurements, the mean absolute error was 0.33 eV (29% of the mean size) in rev-vdW-DF2, 0.49 (43%) in r²SCAN+rVV10, 0.33 (29%) in optB88-vdW and 0.29 (25%) in RPBE. In rev-vdW-DF2, all of them were too strong. RPBE's error is mostly that of NH₃ and two alkanes, which it binds too weakly or not at all. In rev-vdW-DF2, 7 differences between them of over 0.2 eV (0.61 on average) were 25% off, and 100% had the right sign. So rev-vdW-DF2 missed our pass mark (0.2 eV and 25%, with differences under 50% off and 85% right in sign). Trends between faces are barely tested. No measured case had a halogen, a precursor or a large ligand, or was on Mo or a compound."], "this_network": {"fragments": 93, "steps": {"with a saddle": 140, "with no saddle on their lowest proposed path": 3, "with an estimated top": 4, "dropped, since a fragment of theirs falls apart by itself": 4, "left out for want of a value": 1}, "layers": 20, "left_out": ["NH3* + Cl* → NH2* + HCl*"]}, "how_steps_are_given": "Each functional's list is the reaction energy and the barrier (electronic, in eV), and log10 of the rate constant per second at 200, 300 and 400 °C. All are for the bare face, and count from reactants that lie apart, so crowding changes them. A rate is the constant times each reactant's coverage, and a landing's is for one site at its dose's pressure. The bonds and the prefactor are rev-vdW-DF2's, and the prefactor goes with the electronic barrier at 300 °C. The lists of fastest steps rank only scissions, chosen transfers and desorption, and not additions or most other reverse steps, which may be faster.", "cycle": {"simulation": "rev-vdW-DF2's at 175 °C", "outcome": "the cycles deposit an excess of the co-reactant's metal, off the film's composition, with solid C favoured; the co-reactant by itself, from the clean face, goes on depositing its own metal", "its mean cycle's balance for each Rh atom, to two figures, without traces but with side reactions, which an endless supply of gas can make huge": "9 AlH3(N(CH3)3)(g) + 0.49 [RhCl(CO)2]2(g) → 8.6 Al(s) + Rh(s) + 0.24 AlCl3(g) + 0.099 AlHCl2(g) + 0.083 AlCl(g) + 9 N(CH3)3(g) + 2 CO(g) + 13 H2(g)", "route": "One closed route along that cycle's net flows, for one unit of Rh. Others run beside it, so its net reaction needn't be the balance.", "net": {"reaction": "1/3 AlH3(N(CH3)3)(g) + 1/2 [RhCl(CO)2]2(g) → Rh(s) + 1/3 AlCl3(g) + 1/3 N(CH3)3(g) + 2 CO(g) + 1/2 H2(g)", "electronic energy, and free energy at 200, 300 and 400 °C with each gas at 1 bar, in eV": {"rev-vdW-DF2": [0.67, -0.99, -1.31, -1.62], "r²SCAN+rVV10": [0.78, -0.88, -1.19, -1.5], "optB88-vdW": [0.67, -0.99, -1.3, -1.61], "RPBE": [0.67, -0.99, -1.3, -1.61]}, "agreement": "The functionals agree on the sign at 300 °C, where they differ by up to 0.12 eV, or 9% of its mean size.", "by_other_methods": {"about": "Enthalpy at 298 K, partly from measurement. The gases and the solid's free atoms are in each method, in Gaussians, with rev-vdW-DF2's vibrations. The atoms condense by their elements' measured enthalpies of sublimation (CRC Handbook, 2000), and a compound forms from its elements in rev-vdW-DF2. It has no spin–orbit coupling, whose lowering of a heavy atom would put deposition further downhill. No rate or simulation uses it. Against the tabulated enthalpies of 12 reductions of gaseous halides and oxides by H₂, the mean absolute error was 0.46 eV (20% of the mean size) in ωB97M-V, 0.55 (23%) in ωB97M(2) and 0.35 (15%) in CCSD(T). So ωB97M-V missed our pass mark (0.5 eV and 15%). On the 26 reactions by which the slabs' methods were checked, the mean absolute error was 0.72 eV (21% of the mean size) in ωB97M-V, 0.85 (25%) in ωB97M(2) and 0.32 (9.4%) in CCSD(T). On the 3 that burn ligands, the mean absolute error was 1.68 eV (2.7% of the mean size) in ωB97M-V, 1.68 (2.7%) in ωB97M(2) and 0.32 (2.1%) in CCSD(T) (on the 1 that gave a value). No scored case had Rh or Ir.", "enthalpy_at_25_°C_eV": {"ωB97M-V": -0.43, "ωB97M(2)": 0.17}}}, "doses": [{"dose": "[RhCl(CO)2]2", "sum": "1/3 Al(s) + 1/2 [RhCl(CO)2]2(g) → Rh(s) + 1/3 AlCl3(g) + 2 CO(g)", "steps": [{"step": "[RhCl(CO)2]2(g) → 2 RhCl(CO)2*", "times": "1/2", "rev-vdW-DF2": [-4.76, 0.0, 3.6, 3.6, 3.5], "r²SCAN+rVV10": [-5.65, 0.0, 3.6, 3.6, 3.5], "optB88-vdW": [-4.65, 0.0, 3.6, 3.6, 3.5], "RPBE": [-2.03, 0.0, 3.6, 3.5, 2.6]}, {"step": "RhCl(CO)2* → Rh(CO)2* + Cl*", "times": "2/3", "rev-vdW-DF2": [-0.25, 0.23, 10.1, 10.5, 10.8], "r²SCAN+rVV10": [-0.31, 0.25, 9.9, 10.3, 10.7], "optB88-vdW": [-0.15, 0.24, 10.1, 10.5, 10.8], "RPBE": [-0.09, 0.19, 10.5, 10.9, 11.1], "bonds_at_the_saddle": "Rh–Cl 3.29 Å", "log10_prefactor": 12.6}, {"step": "Al(s) → Al*", "times": "1/3", "reaction_energy_eV": {"rev-vdW-DF2": -1.11, "r²SCAN+rVV10": -1.08, "optB88-vdW": -1.18, "RPBE": -0.75}}, {"step": "RhCl(CO)2* + Al* → Rh(CO)2* + AlCl*", "times": "1/3", "note": "Its top is the highest of several saddles.", "rev-vdW-DF2": [-0.75, 0.23, 10.4, 10.8, 11.1], "r²SCAN+rVV10": [-0.79, 0.35, 9.1, 9.7, 10.2], "optB88-vdW": [-0.75, 0.19, 10.8, 11.2, 11.4], "RPBE": [-1.11, 0.16, 11.1, 11.4, 11.6], "bonds_at_the_saddle": "Rh–Cl 2.39 Å, Cl–Al 3.13 Å", "log10_prefactor": 12.8}, {"step": "Rh(CO)2* → Rh(CO)* + CO*", "rev-vdW-DF2": [0.16, 0.29, 10.0, 10.6, 11.0], "r²SCAN+rVV10": [0.25, 0.35, 9.4, 10.1, 10.5], "optB88-vdW": [0.13, 0.24, 10.6, 11.0, 11.4], "RPBE": [0.0, 0.12, 11.8, 12.0, 12.2], "bonds_at_the_saddle": "Rh–O 3.14 Å", "log10_prefactor": 13.1}, {"step": "Rh(CO)* → Rh* + CO*", "rev-vdW-DF2": [0.14, 0.35, 9.2, 9.9, 10.3], "r²SCAN+rVV10": [0.17, 0.31, 9.6, 10.2, 10.6], "optB88-vdW": [0.18, 0.34, 9.3, 9.9, 10.4], "RPBE": [0.25, 0.42, 8.5, 9.3, 9.8], "bonds_at_the_saddle": "Rh–C 2.54 Å", "log10_prefactor": 12.9}, {"step": "AlCl* + Cl* → AlCl2*", "times": "1/3", "rev-vdW-DF2": [0.22, 0.39, 8.5, 9.3, 9.8], "r²SCAN+rVV10": [0.27, 0.44, 8.1, 8.9, 9.5], "optB88-vdW": [0.14, 0.34, 9.1, 9.7, 10.2], "RPBE": [0.07, 0.3, 9.5, 10.1, 10.5], "bonds_at_the_saddle": "Al–Cl 2.38 Å", "log10_prefactor": 12.7}, {"step": "AlCl2* + Cl* → AlCl3*", "times": "1/3", "rev-vdW-DF2": [0.25, 0.34, 9.0, 9.6, 10.1], "r²SCAN+rVV10": [0.26, 0.35, 8.9, 9.5, 10.0], "optB88-vdW": [0.17, 0.29, 9.5, 10.0, 10.4], "RPBE": [0.14, 0.29, 9.5, 10.0, 10.4], "bonds_at_the_saddle": "Al–Cl 2.50 Å", "log10_prefactor": 12.6}, {"step": "AlCl3* → AlCl3(g)", "times": "1/3", "rev-vdW-DF2": [2.13, 2.13, -5.6, -1.8, 0.8], "r²SCAN+rVV10": [2.53, 2.53, -9.9, -5.4, -2.2], "optB88-vdW": [2.13, 2.13, -5.6, -1.9, 0.7], "RPBE": [0.93, 0.93, 7.1, 8.6, 9.7], "log10_prefactor": 16.8}, {"step": "CO* → CO(g)", "times": "2", "rev-vdW-DF2": [2.1, 2.1, -5.7, -1.9, 0.7], "r²SCAN+rVV10": [2.3, 2.3, -7.8, -3.7, -0.8], "optB88-vdW": [2.0, 2.0, -4.6, -1.0, 1.5], "RPBE": [1.58, 1.58, -0.2, 2.7, 4.6], "log10_prefactor": 16.6}, {"step": "Rh* → Rh(s)", "reaction_energy_eV": {"rev-vdW-DF2": -1.55, "r²SCAN+rVV10": -1.62, "optB88-vdW": -1.47, "RPBE": -1.36}}]}, {"dose": "AlH3(N(CH3)3)", "sum": "1/3 AlH3(N(CH3)3)(g) → 1/3 Al(s) + 1/3 N(CH3)3(g) + 1/2 H2(g)", "steps": [{"step": "AlH3(N(CH3)3)(g) → AlH3(N(CH3)3)*", "times": "1/3", "rev-vdW-DF2": [-4.02, 0.0, 4.9, 4.9, 4.9], "r²SCAN+rVV10": [-4.65, 0.0, 4.9, 4.9, 4.9], "optB88-vdW": [-3.84, 0.0, 4.9, 4.9, 4.9], "RPBE": [-2.84, 0.0, 4.9, 4.9, 4.9]}, {"step": "AlH3(N(CH3)3)* → AlH2(N(CH3)3)* + H*", "times": "1/3", "rev-vdW-DF2": [-0.1, 0.04, 13.0, 13.1, 13.1], "r²SCAN+rVV10": [-0.08, 0.06, 13.0, 13.1, 13.1], "optB88-vdW": [-0.08, 0.05, 13.0, 13.1, 13.1], "RPBE": [-0.09, 0.06, 13.0, 13.1, 13.1], "bonds_at_the_saddle": "Al–H 2.38 Å", "log10_prefactor": 13.5}, {"step": "AlH2(N(CH3)3)* → AlH(N(CH3)3)* + H*", "times": "1/3", "rev-vdW-DF2": [-0.07, 0.05, 13.0, 13.1, 13.1], "r²SCAN+rVV10": [-0.04, 0.06, 13.0, 13.1, 13.1], "optB88-vdW": [-0.04, 0.06, 13.0, 13.1, 13.1], "RPBE": [-0.08, 0.05, 13.0, 13.1, 13.1], "bonds_at_the_saddle": "Al–H 2.45 Å", "log10_prefactor": 13.5}, {"step": "AlH(N(CH3)3)* → Al(N(CH3)3)* + H*", "times": "1/3", "rev-vdW-DF2": [-0.08, 0.04, 13.0, 13.1, 13.1], "r²SCAN+rVV10": [-0.06, 0.06, 13.0, 13.1, 13.1], "optB88-vdW": [-0.05, 0.06, 13.0, 13.1, 13.1], "RPBE": [-0.08, 0.05, 13.0, 13.1, 13.1], "bonds_at_the_saddle": "Al–H 2.47 Å", "log10_prefactor": 13.4}, {"step": "Al(N(CH3)3)* → Al* + N(CH3)3*", "times": "1/3", "rev-vdW-DF2": [0.29, 1.11, 2.1, 4.1, 5.5], "r²SCAN+rVV10": [0.28, 1.25, 0.7, 2.9, 4.4], "optB88-vdW": [0.27, 1.07, 2.5, 4.4, 5.8], "RPBE": [0.9, 1.17, 1.4, 3.5, 5.0], "bonds_at_the_saddle": "Al–N 3.31 Å", "log10_prefactor": 13.8}, {"step": "N(CH3)3* → N(CH3)3(g)", "times": "1/3", "rev-vdW-DF2": [1.33, 1.33, 3.6, 5.9, 7.5], "r²SCAN+rVV10": [1.6, 1.6, 0.7, 3.5, 5.4], "optB88-vdW": [1.4, 1.4, 2.8, 5.2, 6.9], "RPBE": [0.1, 0.1, 13.0, 13.1, 13.1], "log10_prefactor": 17.6}, {"step": "2 H* → H2*", "times": "1/2", "rev-vdW-DF2": [0.57, 0.59, 7.6, 8.9, 9.8], "r²SCAN+rVV10": [0.62, 0.63, 7.1, 8.5, 9.4], "optB88-vdW": [0.53, 0.57, 8.1, 9.3, 10.1], "RPBE": [0.53, 0.55, 8.1, 9.3, 10.1], "bonds_at_the_saddle": "H–H 1.17 Å", "log10_prefactor": 14.1}, {"step": "H2* → H2(g)", "times": "1/2", "rev-vdW-DF2": [0.47, 0.47, 9.4, 10.2, 10.7], "r²SCAN+rVV10": [0.65, 0.65, 7.4, 8.6, 9.3], "optB88-vdW": [0.39, 0.39, 10.3, 10.9, 11.3], "RPBE": [0.22, 0.22, 12.0, 12.3, 12.6], "log10_prefactor": 14.3}, {"step": "Al* → Al(s)", "times": "1/3", "reaction_energy_eV": {"rev-vdW-DF2": 1.11, "r²SCAN+rVV10": 1.08, "optB88-vdW": 1.18, "RPBE": 0.75}}]}]}, "competing_reactions": {"fastest_steps_of_each_reactant_and_ligand": {"RhCl(CO)2*": [{"step": "RhCl(CO)2* + Al* → Rh(CO)2* + AlCl*", "values": "as above"}, {"step": "RhCl(CO)2* → RhCl(CO)* + CO*", "rev-vdW-DF2": [-0.39, 0.29, 10.1, 10.6, 11.0], "r²SCAN+rVV10": [-0.37, 0.31, 9.8, 10.4, 10.8], "optB88-vdW": [-0.37, 0.27, 10.2, 10.7, 11.1], "RPBE": [-0.46, 0.26, 10.4, 10.9, 11.2], "bonds_at_the_saddle": "Rh–C 2.51 Å", "log10_prefactor": 13.1}, {"step": "RhCl(CO)2* → Rh(CO)2* + Cl*", "values": "as above"}, {"step": "RhCl(CO)2* → RhCl(CO)2(g)", "rev-vdW-DF2": [3.58, 3.58, -19.3, -12.8, -8.3], "r²SCAN+rVV10": [4.14, 4.14, -25.3, -17.7, -12.5], "optB88-vdW": [3.53, 3.53, -18.9, -12.4, -8.0], "RPBE": [1.92, 1.92, -1.7, 1.7, 4.1], "log10_prefactor": 18.6}], "AlH3(N(CH3)3)*": [{"step": "AlH3(N(CH3)3)* → AlH2(N(CH3)3)* + H*", "values": "as above"}, {"step": "AlH3(N(CH3)3)* → AlH3* + N(CH3)3*", "rev-vdW-DF2": [0.35, 1.49, -1.6, 1.0, 2.9], "r²SCAN+rVV10": [0.4, 1.61, -2.9, -0.1, 1.9], "optB88-vdW": [0.28, 1.45, -1.2, 1.3, 3.1], "RPBE": [0.73, 1.54, -2.1, 0.6, 2.5], "bonds_at_the_saddle": "Al–N 3.30 Å", "log10_prefactor": 14.1}, {"step": "AlH3(N(CH3)3)* → AlH3(N(CH3)3)(g)", "rev-vdW-DF2": [4.02, 4.02, -25.0, -17.7, -12.6], "r²SCAN+rVV10": [4.65, 4.65, -31.7, -23.3, -17.4], "optB88-vdW": [3.84, 3.84, -23.1, -16.1, -11.3], "RPBE": [2.84, 2.84, -12.4, -7.3, -3.8], "log10_prefactor": 17.6}], "CO*": [{"step": "CO* → CO(g)", "values": "as above"}, {"step": "CO* → C* + O*", "rev-vdW-DF2": [0.96, 2.8, -16.9, -11.8, -8.2], "r²SCAN+rVV10": [0.79, 2.83, -17.2, -12.1, -8.4], "optB88-vdW": [1.0, 2.84, -17.4, -12.2, -8.5], "RPBE": [1.24, 3.04, -19.5, -13.9, -10.0], "bonds_at_the_saddle": "C–O 1.86 Å", "log10_prefactor": 12.8}], "N(CH3)3*": [{"step": "N(CH3)3* → CH3N(CH2)CH3* + H*", "rev-vdW-DF2": [-0.17, 0.7, 6.8, 7.9, 8.6], "r²SCAN+rVV10": [-0.23, 0.68, 6.9, 8.0, 8.7], "optB88-vdW": [-0.07, 0.81, 5.6, 6.8, 7.7], "RPBE": [-0.01, 0.84, 5.2, 6.6, 7.5], "bonds_at_the_saddle": "C–H 1.47 Å", "log10_prefactor": 14.0}, {"step": "N(CH3)3* → N(CH3)3(g)", "values": "as above"}]}, "the_precursor_alone": {"about": "One dose and purge of the precursor on the clean face at 400 °C, in rev-vdW-DF2's simulation.", "gases_given_off_less_taken_up_per_nm2": {"CO(g)": 460, "RhCl(CO)2(g)": -220, "Cl2(g)": 110, "[RhCl(CO)2]2(g)": -4.0, "Cl(g)": 0.0063}, "left_on_each_nm2": {"Cl*": 7.1}, "doubt": "For its gases to leave at 400 °C, the model's crowding has to weaken their binding: Cl2's by at least 2.1 eV. On a real face they may stay, or react in another way.", "one_of_its_routes": "RhCl(CO)2(g) → Rh(s) + 1/2 Cl2(g) + 2 CO(g)", "steps": [{"step": "RhCl(CO)2(g) → RhCl(CO)2*", "rev-vdW-DF2": [-3.58, 0.0, -1.6, 0.5, 2.0], "r²SCAN+rVV10": [-4.14, 0.0, -2.8, -0.5, 1.1], "optB88-vdW": [-3.53, 0.0, -1.8, 0.4, 1.8], "RPBE": [-1.92, 0.0, 1.5, 3.0, 3.6]}, {"step": "RhCl(CO)2* → RhCl(CO)* + CO*", "values": "as above"}, {"step": "RhCl(CO)* → RhCl* + CO*", "rev-vdW-DF2": [0.47, 0.49, 7.5, 8.4, 9.0], "r²SCAN+rVV10": [0.51, 0.51, 7.3, 8.2, 8.9], "optB88-vdW": [0.5, 0.53, 7.1, 8.1, 8.7], "RPBE": [0.54, 0.63, 6.1, 7.2, 8.0], "bonds_at_the_saddle": "Rh–O 2.75 Å", "log10_prefactor": 12.7}, {"step": "RhCl* → Rh* + Cl*", "rev-vdW-DF2": [-0.02, 0.23, 10.1, 10.5, 10.8], "r²SCAN+rVV10": [-0.03, 0.24, 10.0, 10.4, 10.8], "optB88-vdW": [0.03, 0.26, 9.7, 10.2, 10.6], "RPBE": [0.07, 0.32, 9.2, 9.7, 10.2], "bonds_at_the_saddle": "Rh–Cl 2.86 Å", "log10_prefactor": 12.5}, {"step": "CO* → CO(g)", "times": "2", "values": "as above"}, {"step": "2 Cl* → Cl2(g)", "times": "1/2", "note": "No minimum was found for Cl2*, whose pieces stand for it.", "rev-vdW-DF2": [4.38, 4.38, -30.0, -22.0, -16.4], "r²SCAN+rVV10": [5.01, 5.01, -36.7, -27.6, -21.2], "optB88-vdW": [4.31, 4.31, -29.2, -21.4, -15.9], "RPBE": [3.31, 3.31, -18.7, -12.7, -8.5], "log10_prefactor": 16.4}, {"step": "Rh* → Rh(s)", "values": "as above"}]}, "by_thermodynamics": {"about": "Each reactant's most favourable overall reaction by itself or with the film, whatever its rate, among the calculated solids and this network's gases, by rev-vdW-DF2's free energy at 300 °C.", "[RhCl(CO)2]2": {"reaction": "[RhCl(CO)2]2(g) → 2 Rh(s) + 2 C(s) + 2 CO2(g) + Cl2(g)", "electronic energy, and free energy at 200, 300 and 400 °C with each gas at 1 bar, in eV": {"rev-vdW-DF2": [-0.03, -0.9, -1.07, -1.24], "r²SCAN+rVV10": [0.23, -0.64, -0.81, -0.98], "optB88-vdW": [0.19, -0.68, -0.85, -1.02], "RPBE": [0.94, 0.07, -0.1, -0.27]}, "agreement": "The functionals agree on the sign at 300 °C, where they differ by up to 0.97 eV, or 137% of its mean size."}, "AlH3(N(CH3)3)": {"reaction": "AlH3(N(CH3)3)(g) → AlN(s) + 3 CH4(g)", "electronic energy, and free energy at 200, 300 and 400 °C with each gas at 1 bar, in eV": {"rev-vdW-DF2": [-4.87, -5.97, -6.21, -6.44], "r²SCAN+rVV10": [-5.29, -6.39, -6.63, -6.86], "optB88-vdW": [-4.94, -6.04, -6.27, -6.5], "RPBE": [-4.98, -6.09, -6.32, -6.55]}, "agreement": "The functionals agree on the sign at 300 °C, where they differ by up to 0.42 eV, or 7% of its mean size."}}, "decomposition_in_the_gas": {"method": "Single points in Gaussian bases in our DFT code, on PBE0-D3(BJ) structures, for the single steps that a search with the learned potential OrbMol-v2 found likeliest. Saddles have transition-state theory's rates, and bonds that break without one a ceiling, from rejoining at every collision. The rates are for 10 Pa of the vapour in 100 Pa of N2, and are forward ones alone, so less is lost where the products rejoin. Surfaces, chains and routes of several steps aren't counted, and can be far faster. Against 5 measured rates of silanes' and aluminium alkyls' eliminations at high pressure, the rates were off by a mean factor of 18.1 in ωB97M-V, 19.8 in PBE0-D3(BJ) and 86.0 in r²SCAN-D4. As free-energy barriers, in ωB97M-V, 8 differences between them of over 0.2 eV (0.68 on average) were 29% off, and 100% had the right sign. So ωB97M-V missed our pass mark (tenfold, with differences under 50% off and 85% right in sign). No transition metal's rate was checked, nor the slowing at low pressure. These rates aren't in the simulation.", "[RhCl(CO)2]2": {"fastest_at_400_°C": "Rh2Cl2(CO)4 → Rh2Cl2(CO)3 + CO", "log10 of a ceiling on the calculated channels' forward rate per second at 200, 300 and 400 °C": {"ωB97M-V": [-3.2, 0.6, 3.3], "PBE0-D3(BJ)": [-6.4, -2.0, 1.1], "r²SCAN-D4": [-8.6, -3.8, -0.5], "ωB97M(2)": [-6.1, -1.8, 1.2]}, "notes_on_the_results": {"doubts": ["The splitting of Rh2Cl2(CO)4 isn't counted as decomposition. In ωB97M-V, under 0.1% of the formula units in 10 Pa are single RhCl(CO)2 at 100 °C, and 0.156% at 400 °C. The total lacks their reactions with each other, and the oligomers' own channels, but for a neutral ligand's loss."]}}, "AlH3(N(CH3)3)": {"fastest_at_400_°C": "AlH3(N(CH3)3) → AlH3 + N(CH3)3", "log10 of a ceiling on the calculated channels' forward rate per second at 200, 300 and 400 °C": {"ωB97M-V": [2.3, 4.2, 5.3], "PBE0-D3(BJ)": [2.3, 4.2, 5.3], "r²SCAN-D4": [2.0, 4.1, 5.2], "ωB97M(2)": [2.2, 4.2, 5.3], "CCSD(T)": [2.1, 4.1, 5.3]}}}}, "simulated_growth": {"about": "Simulated every 25 °C. Growth is the metal's atoms a nm² in the last cycle, and counts from 0.15. It's unlimited, as in chemical vapour deposition, if it's over 30 or if a dose of the precursor by itself still deposits over a quarter as much after 200 to 1,900 s of it, on the shared steps, which lack any traps or routes that this cycle's add. That deposit may then still be changing, by tenfold or more. What one reactant deposits otherwise is named at about that share, and etching is a net loss of the metal. Such rates assume an endless supply of gas. Self-limited growth needn't be saturated, since the cycle may clear the residues that stop a reactant by itself. A window is where growth is self-limited, the metal's share of the deposit is within 9 at.% of the film's, the precursor doesn't go on depositing with its residues, and no foreign solid is named. One is named only if it's favoured at the end of every dose (in unlimited growth, of the precursor's), among the elements and the incomplete set of compounds, nearly all binary, that were calculated. The face also has to hold over one atom a nm² of each of its foreign elements, even if only in whole ligands, so a solid may be favoured within a window too. Of several, the one that gains most for each of its atoms is named, though another may be more stable. Where the cycles swing, and no solid passes that test in all of them, one that passes it in over half of them is named. All four functionals put every checked deposition from a halide, a carbonyl or RuO4 too far uphill, by about half of its enthalpy's mean size, so a lack of growth, or etching, may be false even where they agree.", "doubt": "The precursor's carbon has no sink in the model's main runs, so any that stays shuts the face, and limits the growth by assumption. A lack of deposition by the precursor alone, or a window's upper end, is therefore no sign that it's stable. In the other limit, if its carbon can also become graphite with no barrier, which may be too easy, the precursor alone first goes on depositing at 250 °C in rev-vdW-DF2. Only bare C atoms and chains become graphite, so any other fragments can jam the face, and delay that by over 100 K. AlCl or RhCl3 (which is assumed to be as volatile as RhI3) leaves as fast as its vapour pressure in the model allows at 175 to 225 and 475 to 650 °C in rev-vdW-DF2; 275 to 375 and 550 to 650 °C in r²SCAN+rVV10; 150 to 225 and 525 to 650 °C in optB88-vdW. That rate is an upper bound, and the pressure can be several powers of ten off, so any etching, onset or end of growth there is unsure. At 175 to 200 °C in rev-vdW-DF2; 300 to 325 °C in r²SCAN+rVV10; 175 °C in optB88-vdW the cycles don't settle, but swing, and their mean is given. Such swings need the model's uniform layer, and may not be real. Near or below the simulated amounts of AlCl*, DFT's layers rebuild the face or react, so their saturation is unsure, and a real face may go on reacting.", "rev-vdW-DF2": {"outcomes": {"50 °C": "no growth of Rh, with solid RhAl favoured", "75 to 100 °C": "no growth of Rh, with solid RhAl favoured; the co-reactant by itself, from the clean face, goes on depositing its own metal", "125 to 150 °C": "no growth of Rh, with solid C favoured; the co-reactant by itself, from the clean face, goes on depositing its own metal", "175 °C": "the cycles deposit an excess of the co-reactant's metal, off the film's composition, with solid C favoured; the co-reactant by itself, from the clean face, goes on depositing its own metal", "200 °C": "unlimited growth, off the film's composition, with solid C favoured; the co-reactant by itself, from the clean face, goes on depositing its own metal", "225 °C": "the cycles deposit an excess of the co-reactant's metal, off the film's composition, with solid RhAl favoured; the co-reactant by itself, from the clean face, goes on depositing its own metal", "250 to 650 °C": "unlimited growth, off the film's composition, with solid C favoured; the co-reactant by itself, from the clean face, goes on depositing its own metal"}, "°C": [100, 150, 200, 250, 300, 350, 400], "Rh in a cycle": [0.027, 0.034, 30, 93, 95, 110, 240], "Al in a cycle": [0, -0.034, 1000, 38000, 360000, 2300000, 10000000], "Rh from the precursor alone, with no sink for its carbon": [0.021, 0, 0.0092, 0.24, 3.5, 29, 220], "Rh from the precursor alone, if its residues can form solids, and its carbon graphite, with no barrier": [0.021, 0, 0.0092, 0.24, 3.5, 29, 220], "atoms from AlH3(N(CH3)3) alone, in one dose after a long exposure of the clean face": [5.7, 220, 4600, 55000, 420000, 2400000, 10000000], "still_changing_in_the_last_cycle": "75 to 100 °C", "earlier_cycles_that_did_grow_where_the_last_doesn't,_if_ten_or_more": {"50 °C": 27, "75 °C": 81, "100 °C": 10, "125 °C": 13}, "where_the_layer_swings_from_cycle_to_cycle_so_that_the_last_ones'_mean_is_given": "175 to 200 °C", "C left in broken ligands by its first dose": [0, 0, 0, 0, 0, 0, 0], "at_150_°C_where_the_cycles_give_no_growth": {"left_on_each_nm2": {"Al*": 16, "AlCl*": 12, "RhCl3*": 1.8, "CCO*": 1.6}, "most_limiting_step": "AlCl* → AlCl(g), in the dose and purge of AlH3(N(CH3)3). Its barrier on the bare face is 3.33 eV. Made ten times faster both ways, it raises the growth a few cycles later from 0.034 to 0.34, the most of 7 tried that pile up no residue. Over the last 20 of 200 more cycles the mean growth is 1.7 with that haste, and 0.033 without. The gas's vapour pressure may be what limits it."}}, "r²SCAN+rVV10": {"outcomes": {"50 to 75 °C": "no growth of Rh, with solid RhAl favoured", "100 °C": "no growth of Rh, with solid AlN favoured", "125 °C": "growth, with solid RhAl favoured; the co-reactant by itself, from the clean face, goes on depositing its own metal", "150 °C": "growth, with solid C favoured; the co-reactant by itself, from the clean face, goes on depositing its own metal", "175 to 275 °C": "no growth of Rh, with solid C favoured; the co-reactant by itself, from the clean face, goes on depositing its own metal", "300 °C": "the cycles deposit an excess of the co-reactant's metal, off the film's composition, with solid C favoured; the co-reactant by itself, from the clean face, goes on depositing its own metal", "325 to 350 °C": "the cycles deposit an excess of the co-reactant's metal, off the film's composition, with solid RhAl favoured; the co-reactant by itself, from the clean face, goes on depositing its own metal", "375 to 650 °C": "unlimited growth, off the film's composition, with solid C favoured; the co-reactant by itself, from the clean face, goes on depositing its own metal"}, "°C": [100, 150, 200, 250, 300, 350, 400], "Rh in a cycle": [0.069, 2.9, 0, 0.014, 7.9, 10, 96], "Al in a cycle": [0, 0, 0, -0.0081, 1700, 12000, 770000], "Rh from the precursor alone, with no sink for its carbon": [0.019, 0, 0, 0.009, 0.17, 2.2, 15], "Rh from the precursor alone, if its residues can form solids, and its carbon graphite, with no barrier": [0.019, 0, 0, 0.009, 0.17, 2.2, 15], "atoms from AlH3(N(CH3)3) alone, in one dose after a long exposure of the clean face": [0.094, 6.7, 160, 2600, 26000, 190000, 960000], "earlier_cycles_that_did_grow_where_the_last_doesn't,_if_ten_or_more": {"100 °C": 16, "175 °C": 12}, "where_the_layer_swings_from_cycle_to_cycle_so_that_the_last_ones'_mean_is_given": "300 to 325 °C", "C left in broken ligands by its first dose": [0, 0, 0, 0, 0, 0, 0], "at_100_°C_where_the_cycles_give_no_growth": {"left_on_each_nm2": {"CO*": 12, "Al*": 8.3, "H*": 3.6, "Al(N(CH3)3)*": 3.4}, "most_limiting_step": "None was confirmed. Making Al(N(CH3)3)* → Al* + N(CH3)3* ten times faster both ways raises the growth a few cycles later from 0.069 to 0.18, the most of 9 tried that pile up no residue, but that gain fades. Over the last 20 of 200 more cycles the mean growth is 0.004 with that haste, and 0.071 without. No other step was followed so long."}}, "optB88-vdW": {"outcomes": {"50 to 100 °C": "no growth of Rh, with solid RhAl favoured; the co-reactant by itself, from the clean face, goes on depositing its own metal", "125 to 150 °C": "no growth of Rh, with solid C favoured; the co-reactant by itself, from the clean face, goes on depositing its own metal", "175 °C": "the cycles deposit an excess of the co-reactant's metal, off the film's composition, with solid C favoured; the co-reactant by itself, from the clean face, goes on depositing its own metal", "200 °C": "the cycles deposit an excess of the co-reactant's metal, off the film's composition, with solid RhAl favoured; the co-reactant by itself, from the clean face, goes on depositing its own metal", "225 to 650 °C": "unlimited growth, off the film's composition, with solid C favoured; the co-reactant by itself, from the clean face, goes on depositing its own metal"}, "°C": [100, 150, 200, 250, 300, 350, 400], "Rh in a cycle": [0, 0.12, 16, 93, 94, 100, 200], "Al in a cycle": [0, -0.12, 76, 85000, 750000, 4600000, 11000000], "Rh from the precursor alone, with no sink for its carbon": [0, 0, 0.006, 0.18, 2.6, 22, 160], "Rh from the precursor alone, if its residues can form solids, and its carbon graphite, with no barrier": [0, 0, 0.006, 0.18, 2.6, 22, 160], "atoms from AlH3(N(CH3)3) alone, in one dose after a long exposure of the clean face": [16, 620, 12000, 130000, 910000, 4800000, 11000000], "still_changing_in_the_last_cycle": "50 °C", "earlier_cycles_that_did_grow_where_the_last_doesn't,_if_ten_or_more": {"75 °C": 24, "100 °C": 25, "125 °C": 17, "150 °C": 14}, "where_the_layer_swings_from_cycle_to_cycle_so_that_the_last_ones'_mean_is_given": "175 °C", "C left in broken ligands by its first dose": [0, 0, 0, 0, 0, 0, 0], "at_150_°C_where_the_cycles_give_no_growth": {"left_on_each_nm2": {"Al*": 16, "AlCl*": 12, "CCO*": 3.3, "RhCl3*": 1.5}}}, "RPBE": {"outcomes": {"50 °C": "no growth of Rh, with solid RhAl favoured", "75 to 100 °C": "self-limited growth, with solid RhAl favoured", "125 °C": "self-limited growth, with solid C favoured", "150 °C": "unlimited growth; the co-reactant by itself, from the clean face, goes on depositing its own metal", "175 to 275 °C": "unlimited growth, off the film's composition; the co-reactant by itself, from the clean face, goes on depositing its own metal", "300 to 650 °C": "unlimited growth, off the film's composition, with solid C favoured; the co-reactant by itself, from the clean face, goes on depositing its own metal"}, "°C": [100, 150, 200, 250, 300, 350, 400], "Rh in a cycle": [3.8, 67, 81, 160, 540, 1200, 1700], "Al in a cycle": [0, 0, 470, 11000, 110000, 710000, 3300000], "Rh from the precursor alone, with no sink for its carbon": [0.0086, 0.23, 6.5, 89, 540, 1700, 2500], "Rh from the precursor alone, if its residues can form solids, and its carbon graphite, with no barrier": [0.0086, 0.23, 6.5, 89, 540, 1700, 2500], "atoms from AlH3(N(CH3)3) alone, in one dose after a long exposure of the clean face": [0.64, 37, 940, 13000, 110000, 710000, 3300000], "still_changing_in_the_last_cycle": "50 °C", "C left in broken ligands by its first dose": [0, 0, 0, 0, 0, 0, 0], "at_50_°C_where_the_cycles_give_no_growth": {"left_on_each_nm2": {"Cl*": 5.1, "Al(N(CH3)3)*": 3.5, "RhCl(CO)*": 0.11, "RhCl3*": 0.088}, "most_limiting_step": "The face is still slowly filling with Cl, of which the doses remove less than they bring."}}, "rev-vdW-DF2, if every adsorbate crowds every other": {"50 to 75 °C": "no growth of Rh, with solid RhAl favoured", "100 to 125 °C": "no growth of Rh, with solid C favoured", "150 to 650 °C": "no growth of Rh, with solid RhAl favoured"}, "rev-vdW-DF2, if a metal atom can join or leave the film with one halogen, as at a kink": {"50 °C": "no growth of Rh, with solid RhAl favoured", "75 to 100 °C": "no growth of Rh, with solid RhAl favoured; the co-reactant by itself, from the clean face, goes on depositing its own metal", "125 to 150 °C": "no growth of Rh, with solid C favoured; the co-reactant by itself, from the clean face, goes on depositing its own metal", "175 °C": "the cycles deposit an excess of the co-reactant's metal, off the film's composition, with solid C favoured; the co-reactant by itself, from the clean face, goes on depositing its own metal", "200 °C": "unlimited growth, off the film's composition, with solid C favoured; the co-reactant by itself, from the clean face, goes on depositing its own metal", "225 °C": "the cycles deposit an excess of the co-reactant's metal, off the film's composition, with solid RhAl favoured; the co-reactant by itself, from the clean face, goes on depositing its own metal", "250 to 650 °C": "unlimited growth, off the film's composition, with solid C favoured; the co-reactant by itself, from the clean face, goes on depositing its own metal"}}, "one_simulated_cycle": {"about": "The mean of the last 36 of the 100 cycles, which swing, of rev-vdW-DF2's simulation at 175 °C, on each nm². Only the largest amounts are given.", "doses": [{"dose": "[RhCl(CO)2]2", "gases_given_off_less_taken_up": {"CO(g)": 11, "[RhCl(CO)2]2(g)": -2.6, "AlCl3(g)": 1.1, "AlHCl2(g)": 0.4, "AlCl(g)": 0.14, "N(CH3)3(g)": 0.086, "RhCl(CO)2(g)": -0.065}, "left_after_its_purge": {"Al*": 14, "AlCl*": 11, "C2*": 1.5, "RhCl3*": 1.3, "Cl*": 1.2, "CCO*": 1.1}}, {"dose": "AlH3(N(CH3)3)", "gases_given_off_less_taken_up": {"H2(g)": 72, "AlH3(N(CH3)3)(g)": -48, "N(CH3)3(g)": 48, "AlCl(g)": 0.3, "AlCl3(g)": 0.17, "AlHCl2(g)": 0.13, "CO(g)": 0.049}, "left_after_its_purge": {"Al*": 15, "AlCl*": 12, "Cl*": 2.0, "C2*": 1.4, "CCO*": 0.9, "RhCl3*": 0.88}}]}, "simulated_window_up_to_400_°C": {"rev-vdW-DF2": "none", "r²SCAN+rVV10": "none", "optB88-vdW": "none", "RPBE": "none", "agreement": "No functional has one.", "rev-vdW-DF2, if every adsorbate crowds every other": "none", "rev-vdW-DF2, if the steps whose tops weren't found have no barrier": "none", "rev-vdW-DF2, if a metal atom can join or leave the film with one halogen, as at a kink": "none", "self-limited growth, without the window's other conditions": {"rev-vdW-DF2": "none", "r²SCAN+rVV10": "none", "optB88-vdW": "none", "RPBE": "75 to 125 °C"}}}